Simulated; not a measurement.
{"formula": "NH4BF4", "space_group": "Pnma", "property": "relaxed structure and formation energy", "method": {"name": "r²SCAN+rVV10", "program": "dft", "known_error": "On molecular and organic crystals with hydrogen in our tests, none with a Hubbard U, it put 14 formation energies 0.1 eV per atom below their measured enthalpies, and made volumes 5% too small, on average. Its competing phases and elements may have used any of our builds. Put on one zero, their energies agreed within 0.13 meV per atom in nine of ten, but about one magnetic run in fifty ended in another state."}, "notes": ["The hull is built from a list of measured and predicted phases of these elements, in the same method. Most of those were relaxed by a learned potential and then loosely by DFT, which in a few left the potential's cell as it was.", "The formation energy leaves out zero-point energy, which matters with so much hydrogen, and in our tests those of compounds rich in N–H bonds lay 0.06 to 0.19 eV per atom below their measured enthalpies.", "The cohesive energy is relative to free atoms, and not to free molecules.", "A label such as H1 counts that element's sites, in the structure's order.", "Our list of phases has no other structure of this formula, so none was compared.", "In a crystal of molecules, the gap in r²SCAN+rVV10 was typically 35 to 45% narrower than by G₀W₀ in our tests."], "caution": "Some of these results are doubtful; see the notes after them.", "values": {"formation_energy_eV_per_atom": -1.911, "energy_above_hull_meV_per_atom": 0, "cohesive_energy_eV_per_atom": 4.31, "band_gap_eV": 8.69, "gap_is_direct": true, "least_direct_gap_eV": 8.69, "density_g_per_cm3": 2.06, "volume_Å3_per_atom": 8.43, "magnetic_order": "none", "dimensions_of_bonding": 0, "is_polar": false, "nearest_neighbours_Å": {"N–H": 1.02, "B–F": 1.4}, "neighbours": {"N": "4 H at 1.02 Å", "H1, H2 and H3": "1 N at 1.02 Å, facing 1 F at 1.84 to 1.89 Å (N–H···F 150 to 180°)", "B": "4 F (3 at 1.40 and 1 at 1.41 Å)", "F1, F2 and F3": "1 B at 1.40 to 1.41 Å"}, "lowest_mixture_of_other_formulas": [{"formula": "BNH3F3", "space_group": "Pbca", "share_of_atoms": 0.8, "formation_energy_eV_per_atom": -1.88, "structure_is_from": "the Materials Project"}, {"formula": "HF", "space_group": "Cmc2_1", "share_of_atoms": 0.2, "formation_energy_eV_per_atom": -1.678, "structure_is_from": "our own calculations"}], "energy_above_that_mixture_meV_per_atom": -71}, "measured": ["The calculation began from the structure of COD 9015028 (Caron and Ragle, Acta Crystallographica B, 1971, doi:10.1107/S0567740871003601).", "Measured: density 1.87 g/cm³ (288 K).", "Measured: density 1.871 g/cm³ (orthorhombic, 288 K).", "Measured: density 1.851 g/cm³ (290.15 K).", "Measured: volume 9.42 Å³/atom (140 K, diffraction)."], "structure": {"cell": {"a": 8.275, "b": 5.895, "c": 6.916}, "sites": [["N", "4c", 0.1792, 0.25, 0.1826], ["H", "4c", 0.2149, 0.25, 0.3244], ["H", "4c", 0.2786, 0.25, 0.0952], ["H", "8d", 0.1106, 0.1091, 0.156], ["B", "4c", 0.089, 0.25, 0.6934], ["F", "4c", 0.2351, 0.25, 0.5897], ["F", "4c", 0.4592, 0.25, 0.936], ["F", "8d", 0.0829, 0.0565, 0.8113]], "relaxed_in": "r²SCAN+rVV10", "before_relaxation": {"source": "a measured one from the Crystallography Open Database", "space_group": "Pnma", "cell": {"a": 9.077, "b": 5.679, "c": 7.279}, "sites": [["N", "4c", 0.186, 0.25, 0.164], ["H", "4c", 0.173, 0.25, 0.266], ["H", "4c", 0.275, 0.25, 0.154], ["H", "8d", 0.154, 0.121, 0.128], ["B", "4c", 0.0597, 0.25, 0.6931], ["F", "4c", 0.1717, 0.25, 0.5637], ["F", "4c", 0.4248, 0.25, 0.8889], ["F", "8d", 0.0759, 0.0517, 0.803]]}}, "notes_on_the_results": {"notes": ["DFT reaches this structure both by itself and after a learned potential has taken the relaxation's first steps. No distortion of lower symmetry was looked for, except any that an order of spins or orbitals brings, so the crystal may be unstable against one.", "The crystal's relaxation moved far from the starting structure.", "Its volume ends 10% smaller and its cell's a ends 9% shorter than in the measured structure from which it began. The calculation leaves out thermal and zero-point expansion.", "The strongest bonds, judged by their lengths, form separate NH₄ and BF₄ groups, and the shortest contact between those is H–F at 1.84 Å. Between atoms other than H it is N–F at 2.82 Å.", "The formation energy is relative to N₂ molecules, H₂ molecules, α-rhombohedral B and F₂ molecules.", "The relaxed crystal is itself among the listed phases, one from the Materials Project, and the Materials Project or the COD lists a sample in its space group.", "No moments survive from a start with parallel spins.", "The band gap is direct, at Γ."]}, "run_times": {"relaxation_and_ground_state": ["The learned potential PET-MAD, first guess at the structure, which DFT may not use (40 atoms): 20 s on 4 vCPUs (Intel Xeon).", "r²SCAN+rVV10 single point, 2 runs (40 atoms, 24 k-points, spin-polarised): 9 s each on 16 vCPUs (AMD EPYC).", "r²SCAN+rVV10 relaxation, 4 runs (40 atoms): from 12 s (120 k-points, 2 steps) to 15 s (24 k-points, 10 steps) on 16 vCPUs (AMD EPYC), summing to 55 s.", "r²SCAN+rVV10 single point with band energies, 2 runs (40 atoms, 36 k-points): 7 s (bands at 4 k-points) and 11 s (bands at 55 k-points) on 16 vCPUs (AMD EPYC).", "Together these used 26 vCPU-minutes."]}}